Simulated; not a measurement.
{"formula": "Rb4AcNp3O12", "space_group": "C2/m", "property": "orbital make-up of the electronic states", "method": {"name": "r²SCAN+U (U = 1 eV on Np), with Löwdin's projections of the states", "program": "dft", "known_error": "We haven't tested it with a U on an f shell, and without a U another choice of orbitals often changes a share by 10 to 60% of itself, and typically moves a centre by 0.1 eV, or by 0.3 for an early metal's d and 0.7 for a metal's p."}, "notes": ["The DFT code projects the states on free atoms' orbitals, made orthogonal by Löwdin's method, and our own script averages over energy, so counts and shares are approximate.", "A shell's centre is the mean energy of the middle 80% of its filled states, over all its element's atoms, and its marks are the means around their 10% and 90% points. Its count includes its share of the bonds, so a formally empty shell has one too.", "What a shell has below the lowest energy that is counted, as in the 2s bands of N, O and F, is left out, so its count can be short.", "Energies are from the valence-band top, and states are counted down to −12 eV, or −17 for Rb 4p. A shell may have gaps between its marks, so its centre is a mean and needn't be a level. Weight in a distant band can pull a mark far out, and the centre too.", "The U lowers the filled states of the shell that it acts on and raises the empty ones, so these figures depend on its size.", "In reality the 5f states of Np are much changed by spin–orbit coupling and by correlation, which are left out, so their figures are only a rough guide.", "The shares of the highest filled and the lowest empty state are means over any states that are degenerate with them. Those within 0.3 eV can differ, since a flatter band nearby can outweigh that state.", "The rest of the states lies in shells that aren't named, such as most elements' outer s, or in no orbital, as between the atoms. Most metals' empty p shells aren't projected on, so their neighbours' counts and shares take in part of that weight.", "The d shells of Ac and Np are wide enough to take in part of the neighbours' states, so their weight in the filled states can be too high.", "The f shell of Ac is empty in the free atom, so its count is mixed in from other states, and its weight in the filled states depends much on the projection.", "These states are calculated without spin–orbit coupling, which would split Rb 4p.", "The remaining notes are on the crystal's structure and ground state.", "The ground state's moments on neptunium are the spins alone, without the orbital moments that spin–orbit coupling brings. The real moments on neptunium, and their order, may be quite different, or they may vanish.", "With spin–orbit coupling a gap in r²SCAN+U is usually too narrow, so it needn't be nearer the real one than the gap without.", "r²SCAN+U can choose the wrong magnetic order, or give one to a crystal that really has none.", "With a U, an order of the f orbitals can distort a crystal far more than it really does."], "caution": "The crystal's structure or ground state is in some doubt; see the notes after the results.", "values": {"filled_shells": {"Rb 4p": {"electrons_per_atom": 5.9, "centre_eV": -9.89, "lower_mark_eV": -10.1, "upper_mark_eV": -9.7}, "Ac 6d": {"electrons_per_atom": 1.1, "centre_eV": -3.69, "lower_mark_eV": -7.3, "upper_mark_eV": -2.0}, "Ac 5f": {"electrons_per_atom": 0.5, "centre_eV": -3.02, "lower_mark_eV": -6.4, "upper_mark_eV": -1.3}, "Np 6d": {"electrons_per_atom": 1.7, "centre_eV": -3.57, "lower_mark_eV": -5.4, "upper_mark_eV": -2.4}, "Np 5f": {"electrons_per_atom": 3.6, "centre_eV": -1.88, "lower_mark_eV": -3.2, "upper_mark_eV": -0.5}, "O 2p": {"electrons_per_atom": 4.6, "centre_eV": -2.6, "lower_mark_eV": -4.0, "upper_mark_eV": -1.1}}, "shares_within_0.3_eV_of_the_valence_band_top_percent": {"Np 5f": 73, "O 2p": 24, "Np 6d": 1, "the rest": 2}, "shares_within_0.3_eV_of_the_conduction_band_bottom_percent": {"Np 5f": 86, "O 2p": 10, "Np 6d": 1, "the rest": 3}, "shares_of_the_highest_filled_state_percent": {"Np 5f": 68, "O 2p": 28, "Np 6d": 2, "the rest": 1}, "shares_of_the_lowest_empty_state_percent": {"Np 5f": 93, "O 2p": 4, "the rest": 2}}, "structure": {"cell": {"a": 8.788, "b": 12.458, "c": 7.615, "beta": 125.11}, "sites": [["Rb", "2a", 0, 0, 0], ["Rb", "2b", 0, 0.5, 0], ["Rb", "4f", 0.25, 0.25, 0.5], ["Ac", "2c", 0, 0, 0.5], ["Np", "2d", 0, 0.5, 0.5], ["Np", "4e", 0.25, 0.25, 0], ["O", "4g", 0, 0.2499, 0], ["O", "4i", 0.2775, 0, 0.4967], ["O", "8j", 0.1311, 0.3691, 0.7619], ["O", "8j", 0.1382, 0.1378, 0.7755]], "relaxed_in": "r²SCAN+U (U = 1 eV on Np)", "starting_structure": "a calculated one from the Alexandria database"}, "ground_state": {"method": "r²SCAN+U", "program": "dft", "energy_above_hull_meV_per_atom": 29, "magnetic_order": "antiferromagnetic"}, "notes_on_the_results": {"notes": ["The highest energy at which Rb 4p holds most of the states is −9.68 eV, and the next band begins 4.55 eV above that.", "The remaining notes are on the crystal's structure and ground state.", "The crystal's structure is within 0.1 Å of space group I4/mmm.", "The crystal's relaxation began in space group Im-3m with 20 atoms in the primitive cell, and didn't keep that symmetry.", "The electrons with a U may settle in several states, and this is the lowest that a search found in this cell.", "The ground state's band edges weren't searched for again with spin–orbit coupling, so its gap with that may be too wide."]}, "run_times": {"this_property": ["r²SCAN+U single point with density of states (40 atoms, 3×3×3 k-mesh, 7×7×7 k-mesh for the density of states, spin-polarised): 4.2 min on 16 vCPUs (Intel Xeon)."]}}